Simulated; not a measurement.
{"formula": "TiV(PO4)3", "space_group": "R3c", "property": "infrared spectrum", "method": {"name": "r²SCAN, from the harmonic vibrations at Γ and the Born charges", "program": "dft", "known_error": "In our tests of r²SCAN on 200 measured infrared and Raman lines of 41 crystals, half of the frequencies were within 1.6% and nine in ten within 7%, soft ones worst, but no intensity was compared with a measurement."}, "notes": ["By symmetry, the optical modes are 16A1 + 33E, seen in both Raman and infrared spectra; and 17A2, seen in neither.", "Only a few kinds of bond are examined in naming a mode's motion, so it may also stretch others.", "The lines are at their harmonic, transverse frequencies, and a negative one is imaginary. Stability away from Γ wasn't calculated. Intensities are areas, averaged over directions and for a mole of the formula as it's written. A relative one has the largest as 100, and is null where symmetry forbids the line. Brackets give the direction of the field that is absorbed. Only the main shares of the kinetic energy are given.", "The remaining notes are on the crystal's structure and ground state.", "The gap in r²SCAN is typically 20 to 30% too narrow, by our tests."], "caution": "Some of these results are doubtful; see the notes after them.", "structure": {"cell": {"a": 8.473, "c": 21.513}, "sites": [["Ti", "6a", 0, 0, 0.0005], ["V", "6a", 0, 0, 0.2225], ["P", "18b", 0.0567, 0.3834, 0.2784], ["O", "18b", 0.0215, 0.1936, 0.5539], ["O", "18b", 0.0417, 0.1936, 0.2698], ["O", "18b", 0.1538, 0.4681, 0.6194], ["O", "18b", 0.1751, 0.4681, 0.3362]], "relaxed_in": "r²SCAN", "starting_structure": "a calculated one from the Materials Project"}, "values": {"infrared_active_lines": 49, "strongest_line_cm-1": 868, "its_intensity_km_per_mol": 7137, "total_intensity_km_per_mol": 37454, "highest_polar_longitudinal_frequency_cm-1": 1266, "lines": [{"frequency_cm-1": -17, "symmetry": "A2", "relative_intensity": null, "raman_active": false, "kinetic_energy": "O 98%", "motion": "turns PO₄ groups"}, {"frequency_cm-1": -16, "symmetry": "E (⊥ c)", "relative_intensity": 0, "raman_active": true, "kinetic_energy": "O 92%", "motion": "turns PO₄ groups"}, {"frequency_cm-1": 113, "symmetry": "E (⊥ c)", "relative_intensity": 0, "raman_active": true, "kinetic_energy": "O 88%", "motion": "turns PO₄ groups"}, {"frequency_cm-1": 125, "symmetry": "A1 (∥ c)", "relative_intensity": 0, "raman_active": true, "kinetic_energy": "O 86%", "motion": "turns PO₄ groups"}, {"frequency_cm-1": 136, "symmetry": "E (⊥ c)", "relative_intensity": 0, "raman_active": true, "kinetic_energy": "O 85%"}, {"frequency_cm-1": 163, "symmetry": "A1 (∥ c)", "relative_intensity": 0, "raman_active": true, "kinetic_energy": "O 64%, P 21%", "motion": "shifts PO₄ groups"}, {"frequency_cm-1": 165, "symmetry": "E (⊥ c)", "relative_intensity": 0, "raman_active": true, "kinetic_energy": "O 73%, P 20%", "motion": "shifts PO₄ groups"}, {"frequency_cm-1": 167, "symmetry": "A2", "relative_intensity": null, "raman_active": false, "kinetic_energy": "O 35%, P 27%, V 20%"}, {"frequency_cm-1": 178, "symmetry": "A1 (∥ c)", "relative_intensity": 0, "raman_active": true, "kinetic_energy": "O 70%, P 18%"}, {"frequency_cm-1": 183, "symmetry": "E (⊥ c)", "relative_intensity": 6, "raman_active": true, "kinetic_energy": "V 36%, O 27%, P 23%"}, {"frequency_cm-1": 189, "symmetry": "A2", "relative_intensity": null, "raman_active": false, "kinetic_energy": "O 88%", "motion": "turns PO₄ groups"}, {"frequency_cm-1": 198, "symmetry": "E (⊥ c)", "relative_intensity": 0, "raman_active": true, "kinetic_energy": "O 42%, Ti 30%, P 21%"}, {"frequency_cm-1": 204, "symmetry": "A1 (∥ c)", "relative_intensity": 0, "raman_active": true, "kinetic_energy": "O 67%, V 16%"}, {"frequency_cm-1": 219, "symmetry": "A2", "relative_intensity": null, "raman_active": false, "kinetic_energy": "O 82%", "motion": "shifts PO₄ groups"}, {"frequency_cm-1": 222, "symmetry": "E (⊥ c)", "relative_intensity": 0, "raman_active": true, "kinetic_energy": "O 85%", "motion": "turns PO₄ groups"}, {"frequency_cm-1": 242, "symmetry": "E (⊥ c)", "relative_intensity": 0, "raman_active": true, "kinetic_energy": "O 86%"}, {"frequency_cm-1": 257, "symmetry": "E (⊥ c)", "relative_intensity": 3, "raman_active": true, "kinetic_energy": "O 83%", "motion": "turns PO₄ groups"}, {"frequency_cm-1": 273, "symmetry": "A2", "relative_intensity": null, "raman_active": false, "kinetic_energy": "O 74%, Ti 15%"}, {"frequency_cm-1": 282, "symmetry": "A1 (∥ c)", "relative_intensity": 46, "raman_active": true, "kinetic_energy": "O 56%, V 30%"}, {"frequency_cm-1": 282, "symmetry": "E (⊥ c)", "relative_intensity": 31, "raman_active": true, "kinetic_energy": "O 73%"}, {"frequency_cm-1": 291, "symmetry": "E (⊥ c)", "relative_intensity": 8, "raman_active": true, "kinetic_energy": "O 82%", "motion": "shifts PO₄ groups"}, {"frequency_cm-1": 305, "symmetry": "A2", "relative_intensity": null, "raman_active": false, "kinetic_energy": "O 62%, V 17%"}, {"frequency_cm-1": 308, "symmetry": "E (⊥ c)", "relative_intensity": 64, "raman_active": true, "kinetic_energy": "O 60%, Ti 27%"}, {"frequency_cm-1": 309, "symmetry": "A1 (∥ c)", "relative_intensity": 0, "raman_active": true, "kinetic_energy": "O 82%, Ti 16%"}, {"frequency_cm-1": 310, "symmetry": "E (⊥ c)", "relative_intensity": 20, "raman_active": true, "kinetic_energy": "O 93%", "motion": "turns PO₄ groups"}, {"frequency_cm-1": 329, "symmetry": "A1 (∥ c)", "relative_intensity": 12, "raman_active": true, "kinetic_energy": "O 85%", "motion": "turns PO₄ groups"}, {"frequency_cm-1": 337, "symmetry": "A2", "relative_intensity": null, "raman_active": false, "kinetic_energy": "O 64%, V 18%"}, {"frequency_cm-1": 345, "symmetry": "E (⊥ c)", "relative_intensity": 2, "raman_active": true, "kinetic_energy": "O 61%, V 19%, Ti 16%"}, {"frequency_cm-1": 367, "symmetry": "E (⊥ c)", "relative_intensity": 9, "raman_active": true, "kinetic_energy": "O 78%"}, {"frequency_cm-1": 376, "symmetry": "E (⊥ c)", "relative_intensity": 0, "raman_active": true, "kinetic_energy": "O 84%", "motion": "bends PO₄ groups"}, {"frequency_cm-1": 381, "symmetry": "A2", "relative_intensity": null, "raman_active": false, "kinetic_energy": "O 84%", "motion": "shifts PO₄ groups"}, {"frequency_cm-1": 411, "symmetry": "E (⊥ c)", "relative_intensity": 0, "raman_active": true, "kinetic_energy": "O 93%", "motion": "bends PO₄ groups"}, {"frequency_cm-1": 414, "symmetry": "A1 (∥ c)", "relative_intensity": 0, "raman_active": true, "kinetic_energy": "O 92%", "motion": "bends PO₄ groups"}, {"frequency_cm-1": 433, "symmetry": "E (⊥ c)", "relative_intensity": 0, "raman_active": true, "kinetic_energy": "O 85%", "motion": "bends PO₄ groups"}, {"frequency_cm-1": 438, "symmetry": "A1 (∥ c)", "relative_intensity": 0, "raman_active": true, "kinetic_energy": "O 98%", "motion": "bends PO₄ groups"}, {"frequency_cm-1": 444, "symmetry": "A2", "relative_intensity": null, "raman_active": false, "kinetic_energy": "O 92%", "motion": "bends PO₄ groups"}, {"frequency_cm-1": 451, "symmetry": "E (⊥ c)", "relative_intensity": 0, "raman_active": true, "kinetic_energy": "O 79%", "motion": "bends PO₄ groups"}, {"frequency_cm-1": 498, "symmetry": "A2", "relative_intensity": null, "raman_active": false, "kinetic_energy": "O 52%, V 27%, Ti 20%"}, {"frequency_cm-1": 529, "symmetry": "E (⊥ c)", "relative_intensity": 1, "raman_active": true, "kinetic_energy": "O 52%, P 45%", "motion": "bends PO₄ groups"}, {"frequency_cm-1": 542, "symmetry": "E (⊥ c)", "relative_intensity": 0, "raman_active": true, "kinetic_energy": "P 49%, O 48%", "motion": "bends PO₄ groups"}, {"frequency_cm-1": 547, "symmetry": "A2", "relative_intensity": null, "raman_active": false, "kinetic_energy": "O 53%, P 46%", "motion": "bends PO₄ groups"}, {"frequency_cm-1": 556, "symmetry": "A1 (∥ c)", "relative_intensity": 3, "raman_active": true, "kinetic_energy": "O 44%, P 38%", "motion": "bends PO₄ groups"}, {"frequency_cm-1": 570, "symmetry": "A2", "relative_intensity": null, "raman_active": false, "kinetic_energy": "O 56%, P 44%", "motion": "bends PO₄ groups"}, {"frequency_cm-1": 576, "symmetry": "E (⊥ c)", "relative_intensity": 2, "raman_active": true, "kinetic_energy": "O 52%, P 33%", "motion": "bends PO₄ groups"}, {"frequency_cm-1": 590, "symmetry": "E (⊥ c)", "relative_intensity": 0, "raman_active": true, "kinetic_energy": "O 58%, P 28%", "motion": "bends PO₄ groups"}, {"frequency_cm-1": 598, "symmetry": "A1 (∥ c)", "relative_intensity": 1, "raman_active": true, "kinetic_energy": "O 58%, P 32%", "motion": "bends PO₄ groups"}, {"frequency_cm-1": 618, "symmetry": "A1 (∥ c)", "relative_intensity": 5, "raman_active": true, "kinetic_energy": "O 54%, P 37%", "motion": "bends PO₄ groups"}, {"frequency_cm-1": 624, "symmetry": "E (⊥ c)", "relative_intensity": 2, "raman_active": true, "kinetic_energy": "O 53%, P 34%", "motion": "bends PO₄ groups"}, {"frequency_cm-1": 651, "symmetry": "E (⊥ c)", "relative_intensity": 0, "raman_active": true, "kinetic_energy": "O 59%, P 28%", "motion": "bends PO₄ groups"}, {"frequency_cm-1": 658, "symmetry": "A2", "relative_intensity": null, "raman_active": false, "kinetic_energy": "O 61%, P 24%", "motion": "bends PO₄ groups"}, {"frequency_cm-1": 868, "symmetry": "E (⊥ c)", "relative_intensity": 100, "raman_active": true, "kinetic_energy": "O 66%, P 32%", "motion": "stretches P–O antisymmetrically"}, {"frequency_cm-1": 873, "symmetry": "E (⊥ c)", "relative_intensity": 5, "raman_active": true, "kinetic_energy": "O 73%, P 27%", "motion": "stretches P–O antisymmetrically"}, {"frequency_cm-1": 912, "symmetry": "A1 (∥ c)", "relative_intensity": 48, "raman_active": true, "kinetic_energy": "O 64%, P 34%", "motion": "stretches P–O antisymmetrically"}, {"frequency_cm-1": 982, "symmetry": "E (⊥ c)", "relative_intensity": 44, "raman_active": true, "kinetic_energy": "O 68%, P 31%", "motion": "stretches P–O antisymmetrically"}, {"frequency_cm-1": 987, "symmetry": "A2", "relative_intensity": null, "raman_active": false, "kinetic_energy": "O 68%, P 31%", "motion": "stretches P–O antisymmetrically"}, {"frequency_cm-1": 1002, "symmetry": "E (⊥ c)", "relative_intensity": 1, "raman_active": true, "kinetic_energy": "O 62%, P 36%", "motion": "stretches P–O antisymmetrically"}, {"frequency_cm-1": 1053, "symmetry": "E (⊥ c)", "relative_intensity": 19, "raman_active": true, "kinetic_energy": "O 72%, P 27%", "motion": "stretches P–O antisymmetrically"}, {"frequency_cm-1": 1058, "symmetry": "E (⊥ c)", "relative_intensity": 34, "raman_active": true, "kinetic_energy": "O 69%, P 29%", "motion": "stretches P–O antisymmetrically"}, {"frequency_cm-1": 1063, "symmetry": "A1 (∥ c)", "relative_intensity": 33, "raman_active": true, "kinetic_energy": "O 60%, P 39%", "motion": "stretches P–O antisymmetrically"}, {"frequency_cm-1": 1093, "symmetry": "A2", "relative_intensity": null, "raman_active": false, "kinetic_energy": "O 93%", "motion": "stretches P–O"}, {"frequency_cm-1": 1094, "symmetry": "E (⊥ c)", "relative_intensity": 12, "raman_active": true, "kinetic_energy": "O 86%", "motion": "stretches P–O"}, {"frequency_cm-1": 1097, "symmetry": "A1 (∥ c)", "relative_intensity": 0, "raman_active": true, "kinetic_energy": "O 97%", "motion": "stretches P–O"}, {"frequency_cm-1": 1107, "symmetry": "E (⊥ c)", "relative_intensity": 2, "raman_active": true, "kinetic_energy": "O 83%, P 15%", "motion": "stretches P–O"}, {"frequency_cm-1": 1163, "symmetry": "A2", "relative_intensity": null, "raman_active": false, "kinetic_energy": "O 69%, P 31%", "motion": "stretches P–O antisymmetrically"}, {"frequency_cm-1": 1227, "symmetry": "A1 (∥ c)", "relative_intensity": 8, "raman_active": true, "kinetic_energy": "O 74%, P 26%", "motion": "stretches P–O antisymmetrically"}, {"frequency_cm-1": 1277, "symmetry": "A2", "relative_intensity": null, "raman_active": false, "kinetic_energy": "O 67%, P 33%", "motion": "stretches P–O antisymmetrically"}]}, "ground_state": {"method": "r²SCAN", "program": "dft", "energy_above_hull_meV_per_atom": 34, "magnetic_order": "none"}, "notes_on_the_results": {"notes": ["The Born charges, as means over directions and each element's atoms, are 6.56 for Ti, 7.57 for V, 5.41 for P and −2.53 for O. A line's dipole needn't follow from the mean Born charges, since their principal values run from 3.71 to 7.17 for P and from −6.05 to −0.96 for O.", "The lowest vibration at Γ, at 17i cm⁻¹, is too near zero to tell whether the crystal would distort."]}, "run_times": {"this_property": ["r²SCAN DFPT Γ-point phonons, permittivity and Born charges with their ground state (34 atoms, 50 k-points, further k-points of its own for the field's response): 3.8 min on 16 vCPUs (Intel Xeon).", "r²SCAN DFPT Γ-point phonons with their ground state (34 atoms, 5×5×5 k-mesh): 7.6 min on 16 vCPUs (Intel Xeon).", "Together these used 3.0 vCPU-hours."]}}